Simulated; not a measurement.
{"formula": "CaPtZn3", "space_group": "Cmcm", "property": "orbital make-up of the electronic states", "method": {"name": "r²SCAN, with Löwdin's projections of the states", "program": "our DFT code", "known_error": "In our tests on 61 crystals, our DFT code and VASP agreed within 0.05 eV on a centre and 1 point on a share nine times in ten, but another choice of orbitals often changes a share by 10 to 60% of itself, and typically moves a centre by 0.1 eV, or by 0.3 for an early metal's d and 0.7 for a metal's p."}, "notes": ["Our DFT code projects the states on free atoms' orbitals, made orthogonal by Löwdin's method, and our own script averages over energy, so counts and shares are approximate.", "A shell's centre is the mean energy of the middle 80% of its filled states, over all its element's atoms, and its marks are the means around their 10% and 90% points. Its count includes its share of the bonds, so a formally empty shell has one too.", "In our tests against measurement (in arXiv:1505.05245 and arXiv:2007.11150), r²SCAN put the d states of Zn and Cd 1.6 to 3.2 eV too high.", "Energies are from the Fermi level, and states are counted down to −12 eV, or −17 for Zn 3d. A shell may have gaps between its marks, so its centre is a mean and needn't be a level. Weight in a distant band can pull a mark far out, and the centre too.", "Densities of states are of both spins, and are converged to about 5%, except beside narrow peaks and in dips. Those at the Fermi level are averaged over about 0.1 eV, so beside a steep edge they take in its tail.", "The empty d shell of Ca is projected on for the shares, and not for the counts.", "The d shell of Ca is wide enough to take in part of the neighbours' states, so its weight at the Fermi level can be too high.", "These states are calculated without spin–orbit coupling, which would split Pt 5d."], "caution": "Some of these results are doubtful; see the notes after them.", "values": {"filled_shells": {"Pt 5d": {"electrons_per_atom": 9.5, "centre_eV": -3.19, "lower_mark_eV": -4.9, "upper_mark_eV": -2.1}, "Zn 3d": {"electrons_per_atom": 10.0, "centre_eV": -7.46, "lower_mark_eV": -7.9, "upper_mark_eV": -7.0}}, "states_at_the_fermi_level_per_eV_per_atom": 0.35, "mean_states_per_eV_per_atom_in_ranges_from_the_fermi_level": {"−1.5 to 0 eV": 0.35, "−0.3 to 0 eV": 0.33, "0 to 0.3 eV": 0.38, "0 to 1.5 eV": 0.42}, "shares_at_the_fermi_level_percent": {"Ca 3d": 23, "Pt 5d": 9, "Zn 3d": 1, "the rest": 67}, "states_at_the_fermi_level_per_eV_per_atom_of_its_element": {"Ca 3d": 0.41, "Pt 5d": 0.15, "Zn 3d": 0.007}}, "structure": {"cell": {"a": 5.864, "b": 11.008, "c": 5.755}, "sites": [["Ca", "4c", 0, 0.2466, 0.25], ["Pt", "4c", 0, 0.8665, 0.25], ["Zn", "4c", 0, 0.6422, 0.25], ["Zn", "8e", 0.2568, 0, 0]], "relaxed_in": "r²SCAN", "starting_structure": "a calculated one from the Alexandria database"}, "ground_state": {"method": "r²SCAN", "program": "our DFT code", "energy_above_hull_meV_per_atom": 50, "magnetic_order": "none"}, "notes_on_the_results": {"notes": ["Within 1.5 eV of the Fermi level the density of states, per eV and atom and averaged over about 0.1 eV, is highest (0.48) at +0.80 eV. Within 1.5 eV of the Fermi level it is lowest (0.29) at −1.20 eV.", "The rest of the states lies in shells that aren't named, such as most elements' outer s, or in no orbital, as between the atoms. At the Fermi level it is so large that the named shells are a poor description. Most metals' empty p shells aren't projected on, so their neighbours' counts and shares take in part of that weight."]}, "run_times": {"this_property": ["Our DFT code, r²SCAN single point with density of states, 2 runs (10 atoms, 294 k-points, 2,028-point k-mesh for the density of states): 31 to 33 s each on 16 vCPUs (AMD EPYC).", "Of these, the runs added for the analysis of the shells (methods run: r²SCAN) used 8.3 vCPU-minutes.", "Of these, the runs added for the analysis of the Fermi level (methods run: r²SCAN) used 8.8 vCPU-minutes.", "A calculation may also rest on runs that weren't added for it."]}}